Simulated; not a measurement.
{"material": "amorphous Zr₅₀Hf₃₀La₂₀ oxide", "nominal_atomic_percent": {"Hf": 10.34, "La": 6.9, "O": 65.52, "Zr": 17.24}, "how_its_cells_were_made": "The learned potential PET-MAD-S 1.6 cooled 6 melts of about 98 atoms (starting temperature 4200 to 4500 K) at 94 to 280 K/ps, with its pressure corrected to DFT's, to 45% of their starting temperature, and then to 300 K in a few ps. VASP, in r²SCAN+rVV10 without spin, then relaxed each glass's atoms and volume at 0 K. Springs kept the hot anions from pairing. So fast a quench leaves more disorder than a real glass has, and the composition may really crystallise or unmix.", "cells": 5, "density": {"method": "The volume that VASP's r²SCAN+rVV10 gave after the learned potential's quench.", "known_error": "It was 4% from the measured density (root mean square) in 45 oxide glasses and dense films.", "g_per_cm3": 6.84}, "thermal_conductivity": {"method": "Calculated by the harmonic theory of Allen and Feldman, in r²SCAN+rVV10 without spin, by our plane-wave PAW DFT code. That relaxed each cell's atoms again at its volume, to 0.003 eV/Å, and found its force constants by perturbation theory, at 500 eV and Γ. They were interpolated to 4×4×4 wavevectors, with the long-ranged forces of the Born charges. A mode's diffusivity sums its couplings to the others by the heat flux, and we gave that sum's delta function a Gaussian's standard deviation of 1 to 1.1 meV, which is four spacings of the lower half of the modes. The modes have Bose–Einstein statistics, and the structure is frozen at every temperature. Anharmonicity, the long free paths of sound waves, any electrons' heat and a film's interfaces are left out.", "known_error": "It usually reads low, and it failed its check on films. For about 55 bulk oxide glasses at room temperature, it gave a median 0.8 of the measured value, and 0.65 to 1.1 for eight in ten. About a quarter of those were measured as diffusivities, which we multiplied by our own heat capacities. For 19 oxide and nitride films the median was 0.8 too, but that range was 0.5 to 1.6, and it predicted the changes between one laboratory's films no better than assuming none. In–Zn and In–Ga–Zn oxides read 0.45 to 0.75, and no oxide of Hf or Zr could be checked. Other temperatures are nearly unchecked, and the cold values can be much lower still, as Si₃N₄'s was at 100 K.", "numerical_tests": "In tests on three to fourteen oxide cells each, other k-points, a higher cutoff or HSE06 moved the value at 300 K by under 2%. Twice the atoms moved Al₂O₃'s by 2%, and SiO₂'s by −1 ± 8%. VASP's force constants, with our own sum, agreed within 3% in two cells.", "cautions": ["Some of these results are doubtful; see the notes after them."], "at_300_k_w_per_m_k": 0.871, "its_standard_error_over_the_cells": 0.02, "by_cell_at_300_k_w_per_m_k": {"1": 0.897, "2": 0.927, "3": 0.878, "4": 0.819, "5": 0.836}, "thermal_diffusivity_at_300_k_mm2_per_s": 0.357, "by_temperature_w_per_m_k": {"100 K": 0.439, "150 K": 0.607, "200 K": 0.728, "250 K": 0.813, "300 K": 0.871, "400 K": 0.943, "500 K": 0.983, "600 K": 1.01}, "notes_on_the_results": {"cautions": ["In cell 2, some interpolated modes away from Γ are imaginary, and are left out."]}}, "minimum_thermal_conductivity": {"method": "Cahill and Pohl's formula, for comparison, with the speeds of sound from Voigt's averages of VASP's r²SCAN+rVV10 elastic constants. For those a learned potential proposed how the ions follow a strain.", "known_error": "For about 75 oxides and nitrides, the value at 300 K was a median 1.0 times the measured one, and 0.7 to 1.6 for eight in ten. Such cells' Young's moduli average about a fifth under the measured ones, so the speeds are probably a tenth low.", "longitudinal_and_transverse_speeds_km_per_s": [5.1, 2.5], "at_300_k_w_per_m_k": 0.9, "at_high_temperature_w_per_m_k": 1.0}, "thermodynamics": {"method": "Our harmonic sums over the same r²SCAN+rVV10 modes of our DFT code, at constant volume.", "known_error": "They weren't checked against measurements. They leave out anharmonicity, expansion, the glass transition and the configurational entropy.", "heat_capacity_j_per_g_k": {"100 K": 0.151, "150 K": 0.227, "200 K": 0.285, "250 K": 0.327, "300 K": 0.357, "400 K": 0.395, "500 K": 0.415, "600 K": 0.428}, "vibrational_entropy_at_300_k_j_per_k_and_mole_of_atoms": 20.9, "zero_point_energy_mev_per_atom": 64.2}, "vibrations": {"method": "Our sums over the same harmonic r²SCAN+rVV10 modes and Allen–Feldman diffusivities of our DFT code, with the cells pooled. A participation ratio is 1 where all atoms share a mode's energy equally.", "known_error": "They weren't checked against measurements. In four cells of various glasses, VASP's wavenumbers agreed within about 5 cm⁻¹ (root mean square). So small a cell describes the lowest band poorly, and overstates a localised mode's participation ratio.", "columns": ["per cent of the modes", "their mean diffusivity in mm²/s", "per cent of the conductivity at 300 K", "their mean participation ratio at Γ", "per cent of the infrared intensity at Γ, by the Born charges of every cell"], "by_wavenumber_per_cm": {"0 to 50": [2.0, 0.824, 6.0, 0.14, 0.3], "50 to 100": [7.8, 0.507, 14.2, 0.21, 1.1], "100 to 150": [9.8, 0.428, 14.7, 0.29, 2.6], "150 to 200": [9.4, 0.38, 12.2, 0.37, 5.5], "200 to 250": [9.1, 0.326, 9.7, 0.41, 7.3], "250 to 300": [8.5, 0.308, 8.2, 0.41, 11.7], "300 to 350": [7.7, 0.307, 7.0, 0.39, 15.3], "350 to 400": [7.3, 0.309, 6.3, 0.37, 16.1], "400 to 450": [7.1, 0.299, 5.5, 0.34, 10.3], "450 to 500": [7.4, 0.291, 5.1, 0.33, 9.9], "500 to 550": [6.5, 0.288, 4.1, 0.3, 7.7], "550 to 600": [5.0, 0.286, 2.9, 0.29, 5.5], "600 to 650": [3.2, 0.237, 1.3, 0.26, 2.5], "650 to 700": [3.3, 0.26, 1.4, 0.25, 1.5], "700 to 750": [3.2, 0.224, 1.0, 0.2, 1.4], "750 to 800": [2.2, 0.123, 0.3, 0.1, 1.0], "800 to 850": [0.2, 0.066, 0.0, 0.03, 0.1], "850 to 900": [0.1, 0.049, 0.0, 0.03, 0.2]}}, "dielectric_response": {"method": "Perturbation theory in r²SCAN+rVV10 by our DFT code, on a shifted 2×2×2 mesh, with the ions' part from the harmonic modes at Γ. One soft mode can dominate that part in a cell, so these are medians over every cell.", "known_error": "These weren't themselves checked against measurements. In 356 oxide cells both constants were a median 2% above those of a method in VASP, whose static constant erred by about 25% against measured oxides. That one was 1.6 to 1.8 times too high for five of nine films with much La or Zr, and only 0.4 to 0.6 of the four highest measured constants, those of Nb₂O₅, SrTa₂O₆, LaLuO₃ and a bismuth borate.", "electronic_dielectric_constant": 4.49, "static_dielectric_constant": 25.1, "mean_born_charges_e": {"Hf": 5.0, "La": 4.36, "O": -2.56, "Zr": 5.01}}, "notes_on_the_results": {"remarks": ["1 of the 6 melts showed Bragg peaks at first, and ended amorphous only when cooled again, faster.", "One melt gave no relaxation. The relaxation stalled."]}, "run_times": ["r²SCAN+rVV10 relaxation, perturbation theory with a field and Allen–Feldman sums in our DFT code, 5 runs (96 to 101 atoms): 657 to 758 s each on 16 vCPUs (AMD EPYC)."]}